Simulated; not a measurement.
{"formula": "Sc2(SeO3)3", "space_group": "P6_3/m", "property": "quasiparticle band gap", "method": {"name": "G₀W₀ from r²SCAN, without phonons or spin–orbit coupling, but for the values that name the coupling", "program": "dft", "known_error": "In our tests on 11 crystals to which it gave over 7 eV, G₀W₀ from r²SCAN missed the measured band gap by 0.45 eV on average and by up to 0.9, and was too wide in all five oxides and too narrow in three of four fluorides."}, "notes": ["For the gap with spin–orbit coupling, each band edge is moved as the coupling moves it in r²SCAN.", "Excitons absorb light below this gap: by some tens of meV in a covalent semiconductor, by up to several tenths of an eV in an oxide, and by 1 to 4 eV where molecular ions or separate groups, such as NO₂⁻ or VO₄³⁻, hold them.", "The DFT code gives the quasiparticle levels, and our own scripts extrapolate them in plane waves and k-points and interpolate them onto a denser mesh of k-points."], "values": {"band_gap_eV": 7.06, "gap_type": "indirect", "valence_top_at": "H", "conduction_bottom_at": "Γ", "least_direct_gap_eV": 7.17, "least_direct_gap_at": "Γ", "numerical_error_eV": 0.07, "quasiparticle_weight_at_valence_top": 0.78, "quasiparticle_weight_at_conduction_bottom": 0.79, "gap_between_the_same_states_in_r²SCAN_eV": 4.48, "gap_between_the_same_states_with_bare_exchange_eV": 15.6, "band_gap_with_spin_orbit_eV": 7.06, "least_direct_gap_with_spin_orbit_eV": 7.16}, "structure": {"cell": {"a": 8.187, "c": 7.671}, "sites": [["Sc", "4f", "1/3", "2/3", 0.0449], ["Se", "6h", 0.3018, 0.0319, 0.25], ["O", "6h", 0.1275, 0.509, 0.25], ["O", "12i", 0.1678, 0.7489, 0.5783]], "relaxed_in": "r²SCAN", "starting_structure": "a measured one from the Crystallography Open Database"}, "ground_state": {"method": "r²SCAN", "program": "dft", "energy_above_hull_meV_per_atom": 0, "band_gap_eV": 4.48, "magnetic_order": "none"}, "notes_on_the_results": {"notes": ["On 12 k-points, with the screening and the empty bands cut off at 100 eV, G₀W₀'s gap is an unconverged 6.83 eV. Extrapolating the mesh, from 6 and 12 points, changes that by 0.00 eV. Extrapolating the basis, by runs with harder PAW files and cutoffs of up to 260 eV on a coarser mesh, and by a remainder that is fitted to higher cutoffs in small cells, changes it by +0.24 eV. An edge lies between the mesh's points, where the correction is interpolated. The numerical error is about ±0.07 eV, mostly from the basis.", "Spin–orbit coupling changes r²SCAN's gap by under 0.02 eV."]}, "run_times": {"this_property": ["G₀W₀@r²SCAN quasiparticle energies with their ground state, 4 runs (28 atoms): from 17 s (1 k-point, 1,135 bands, 100 eV screening cutoff) to 1.7 min (6 k-points, 1,135 bands, 100 eV screening cutoff) on 4 vCPUs (Intel Xeon), summing to 4.2 min.", "G₀W₀@r²SCAN quasiparticle energies with their ground state, 2 runs (28 atoms): 37 s (12 k-points, 1,135 bands, 100 eV screening cutoff) and 49 s (1 k-point, 4,363 bands, 260 eV screening cutoff) on 16 vCPUs.", "r²SCAN single point with band energies (28 atoms, 3×3×3 k-mesh, bands at 4 k-points): 15 s on 4 vCPUs (Intel Xeon).", "r²SCAN+SOC single point with band energies (28 atoms, 3×3×3 k-mesh, with a search for the band edges over many further k-points): 23 s on 16 vCPUs (Intel Xeon).", "Together these used 47 vCPU-minutes."]}}